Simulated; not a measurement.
{"formula": "CuInTiSe3", "space_group": "Cmcm", "property": "optical response and colour of a metal", "method": {"name": "r²SCAN", "program": "dft", "known_error": "In our tests on 21 metals, its reflectance near 633 nm missed the measured one by 4 percentage points in the median, but by 19 to 28 in copper, TiN and AuAl₂, and in an earlier test by 38 in VN."}, "notes": ["The spectrum is that of independent particles, without local fields or spin–orbit coupling. The free electrons' damping isn't calculated, but taken as 0.1 eV. The transitions between bands are smeared by 0.1 eV, and their lifetimes, which would smooth peaks and dips, are left out.", "A reflectance is a flat surface's at normal incidence, and the colour is that of its mirror reflection in daylight. They and ε are means over polarisations. The film is free-standing and has that mean ε, and the sunlight is AM1.5G. The sphere is far smaller than the wavelength, and a value for a range is a mean over photon energy.", "The remaining notes are on the crystal's structure and ground state.", "r²SCAN puts Cu's and Ag's filled d levels too high, so such a compound's gap is typically 0.6 to 1.1 eV too narrow, and can close."], "caution": "Some of these results are doubtful; see the notes after them.", "values": {"unscreened_plasma_energy_of_free_electrons_eV": null, "polarisation_of_plasmon_and_onset": "none, as they are those of the mean ε", "lowest_plasmon_eV": null, "interband_onset_eV": null, "reflectance_percent": {"450 nm": 37, "550 nm": 43, "633 nm": 47, "650 nm": 47}, "permittivity_at_633_nm": {"ε1": 4.2, "ε2": 14}, "interband_ε2": {"0.5 eV": 16, "0.75 eV": 14, "1 eV": 14, "1.25 eV": 19, "1.5 eV": 17, "2 eV": 13, "3 eV": 9.4, "5 eV": 9.7}, "colour_CIELAB": {"L*": 71, "a*": 0, "b*": 8, "C*": 8}, "sunlight_absorbed_by_an_opaque_piece_percent": 56, "daylight_through_a_10_nm_film_percent": 35, "width_of_hyperbolic_range_eV": 0.0, "absorption_of_a_small_sphere_in_water_um2_per_um3": {"400 to 700 nm": 15, "700 to 1350 nm": 4.1}, "mean_interband_ε2_from_800_to_2500_nm": 16}, "structure": {"cell": {"a": 3.711, "b": 14.196, "c": 9.842}, "sites": [["Cu", "4c", 0, 0.4627, 0.25], ["In", "4c", 0, 0.7512, 0.25], ["Ti", "4a", 0, 0, 0], ["Se", "4c", 0, 0.0686, 0.25], ["Se", "8f", 0, 0.3744, 0.0461]], "relaxed_in": "r²SCAN", "starting_structure": "a calculated one from the Open Quantum Materials Database"}, "ground_state": {"method": "r²SCAN", "program": "dft", "energy_above_hull_meV_per_atom": 87, "magnetic_order": "none"}, "notes_on_the_results": {"notes": ["In this method it is a semimetal, whose few free carriers depend on how the Fermi level is smeared. Their plasma energy comes out about 0.6 eV (0.9 along a, 0.3 along b and 0.5 along c), which is too rough to count as a value, and the plasmon gets none either.", "Up to 8 eV, the mean ε₂ of the transitions between bands has local peaks of 16 at 0.6 eV, 22 at 1.4 eV and 5.2 at 7.2 eV. It is already over 1 at 0.3 eV, the lowest energy that is looked at, so no onset is given.", "At 633 nm, by axis, ε is 8.6 + 14i along a, 9.7 + 12i along b and −5.7 + 17i along c. Depending on the polarisation, it reflects 42% along a, 39% along b and 59% along c, a contrast of 19 points by the unrounded values.", "The absorption of a small sphere of it in water has no strong, clear peak between 0.5 and 5 eV, but rises to 49 μm² per μm³ by 5 eV. The sphere's plasmon needs ε₁ near −3.5 and a small ε₂.", "From 6.28 eV to 6.99 eV, ε₁ is negative for one polarisation and positive for another, and that is the widest of several such stretches. But to count as hyperbolic it has to be larger in size than ε₂ in both, and no such range is 0.05 eV wide. Within that stretch it comes nearest at 6.48 eV, where ε is −0.09 + 3.9i along a, −1.0 + 4.3i along b and 0.74 + 4.5i along c."]}, "run_times": {"this_property": ["r²SCAN single point with independent-particle optics (12 atoms, 270 k-points, 176 bands, k·p interpolation between the k-points): 4.5 min on 4 vCPUs (Intel Xeon)."]}}